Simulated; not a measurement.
{"formula": "MgHgSe2", "space_group": "Pmn2_1", "property": "band gap under pressure", "method": {"name": "r²SCAN+rVV10, from cells of slightly less and more volume with the shape and atoms relaxed, at 0 K", "program": "dft", "known_error": "In our tests of r²SCAN on nine mostly stiff crystals without moments, the gap's dE/d ln V was on average 1.0 eV from the measured one and its dE/dP 7 meV per GPa, though a soft crystal's error per GPa can be many times that."}, "notes": ["The slopes leave out spin–orbit coupling, which can change them.", "The remaining notes are on the crystal's structure and ground state.", "Without spin–orbit coupling, a narrow gap in r²SCAN+rVV10 of a compound of Sb, Te, Hg or Tl can be too wide as well as too narrow."], "values": {"gap_slope_with_pressure_meV_per_GPa": 47.1, "gap_slope_with_log_volume_eV": -2.41, "least_direct_gap_slope_with_log_volume_eV": -2.49, "hydrostatic_bulk_modulus_GPa": 51.1}, "structure": {"cell": {"a": 4.28, "b": 8.49, "c": 6.04}, "sites": [["Mg", "2a", 0, 0.1226, 0], ["Hg", "2a", 0, 0.6329, 0.0058], ["Se", "2a", 0, 0.3696, 0.2439], ["Se", "2a", 0, 0.8865, 0.266]], "relaxed_in": "r²SCAN+rVV10", "starting_structure": "a calculated one from the Alexandria database"}, "ground_state": {"method": "r²SCAN+rVV10", "program": "dft", "energy_above_hull_meV_per_atom": 35, "band_gap_eV": 0.86, "band_gap_with_spin_orbit_eV": 0.84, "magnetic_order": "none"}, "notes_on_the_results": {"notes": ["With 2% less and more volume (steps of 0.02 in ln V), and the shape and atoms relaxed, the pressure changes by +1.06 and −0.98 GPa, which is a bulk modulus of 51.1 GPa. Each 1% of volume changes a by 0.31%, b by 0.35% and c by 0.35%.", "The r²SCAN+rVV10 gap changes by +49 meV when squeezed and by −47 meV when stretched, so dE/d ln V is −2.41 eV and dE/dP is 47.1 meV per GPa.", "The least direct gap changes by +50 meV when squeezed and by −49 meV when stretched, so its dE/d ln V is −2.49 eV and its dE/dP is 48.7 meV per GPa."]}, "run_times": {"this_property": ["r²SCAN+rVV10 relaxation in a fixed cell, 8 runs (8 atoms, 180 k-points): from 11 s (1 step) to 26 s (4 steps) on 16 vCPUs (AMD EPYC), summing to 2.6 min.", "r²SCAN+rVV10 single point with band energies, 3 runs (8 atoms, 108 k-points): from 23 s (bands at 43 k-points) to 26 s (bands at 55 k-points) on 4 vCPUs (AMD EPYC), summing to 74 s.", "Together these used 47 vCPU-minutes."]}}